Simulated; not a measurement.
{"formula": "C11H13Cl2N3O8", "space_group": "P2_1", "property": "band gap", "method": {"name": "HSE06, without phonons or spin–orbit coupling, but for the values that name the coupling", "program": "dft", "known_error": ""}, "notes": ["Coordinates of k are in the reciprocal axes of the conventional cell."], "structure": {"cell": {"a": 5.939, "b": 13.699, "c": 9.391, "beta": 105.31}, "sites": [["C", "2a", 0.0138, 0, 0.2945], ["C", "2a", 0.038, 0.2629, 0.9569], ["C", "2a", 0.0179, 0.7803, 0.7628], ["C", "2a", 0.1407, 0.4517, 0.5046], ["C", "2a", 0.1529, 0.3352, 0.1972], ["C", "2a", 0.1557, 0.4532, 0.6568], ["C", "2a", 0.1795, 0.3258, 0.0545], ["C", "2a", 0.1601, 0.7199, 0.8658], ["C", "2a", 0.2001, 0.0478, 0.394], ["C", "2a", 0.2059, 0.0473, 0.54], ["C", "2a", 0.3108, 0.4054, 0.3005], ["H", "2a", 0.0046, 1.0002, 0.1776], ["H", "2a", 0.0541, 0.2497, 0.8467], ["H", "2a", 0.0392, 0.7824, 0.6519], ["H", "2a", 0.0485, 0.0054, 0.6978], ["H", "2a", 0.2323, 0.6662, 0.0756], ["H", "2a", 0.2786, 0.4788, 0.2538], ["H", "2a", 0.3134, 0.3661, 0.0205], ["H", "2a", 0.302, 0.4168, 0.7312], ["H", "2a", 0.2989, 0.6762, 0.8435], ["H", "2a", 0.3343, 0.0853, 0.3574], ["H", "2a", 0.3378, 0.0836, 0.6249], ["H", "2a", 0.4261, 0.3688, 0.5266], ["H", "2a", 0.4908, 0.3881, 0.3016], ["O", "2a", 0.009, 0.7362, 0.4039], ["O", "2a", 0.1109, 0.0396, 0.8926], ["O", "2a", 0.289, 0.641, 0.3279], ["O", "2a", 0.3309, 0.8121, 0.3447], ["O", "2a", 0.3667, 0.0935, 0.1159], ["O", "2a", 0.3768, 0.9284, 0.0414], ["O", "2a", 0.3888, 0.7178, 0.5635], ["O", "2a", 0.4834, 0.5538, 0.0868], ["N", "2a", 0.0397, -0.0009, 0.5877], ["N", "2a", 0.1288, 0.7129, 1.0017], ["N", "2a", 0.2966, 0.4039, 0.4511], ["Cl", "2a", 0.2543, 0.7264, 0.4112], ["Cl", "2a", 0.3444, 0.0285, 0.9921]], "relaxed_in": "r²SCAN+rVV10", "starting_structure": "a measured one from the Crystallography Open Database"}, "values": {"band_gap_eV": 3.65, "gap_type": "indirect", "valence_top_at": "zone-boundary point k = (0, 0, 0.5)", "conduction_bottom_at": "zone-boundary point k = (0.5, 0, −0.5)", "least_direct_gap_eV": 3.73, "least_direct_gap_at": "zone-boundary point k = (0, 0, 0.5)", "band_gap_with_spin_orbit_eV": 3.65}, "ground_state": {"method": "r²SCAN+rVV10", "program": "dft", "energy_above_hull_meV_per_atom": 630, "band_gap_eV": 2.83, "magnetic_order": "none"}, "notes_on_the_results": {"notes": ["Spin–orbit coupling doesn't change the gap in r²SCAN on this structure, and so is taken not to change HSE06's.", "The remaining notes are on the crystal's structure and ground state.", "Its volume ends 7% smaller than in the measured structure from which it began. The calculation leaves out thermal and zero-point expansion."]}, "run_times": {"this_property": ["HSE06 single point with band energies (74 atoms, 12 k-points, bands at 6 k-points): 50 s on 32 vCPUs (Intel Xeon).", "r²SCAN single point, 2 runs (74 atoms): 14 s (12 k-points) and 62 s (56 k-points) on 16 vCPUs (Intel Xeon).", "r²SCAN single point with band energies, 3 runs (74 atoms, 12 k-points): from 65 s (bands at 25 k-points) to 2.4 min (bands at 15 k-points) on 16 vCPUs (Intel Xeon), summing to 4.7 min.", "r²SCAN+SOC single point with band energies (74 atoms, 12 k-points, with a search for the band edges over many further k-points): 5.6 min on 16 vCPUs (Intel Xeon).", "Together these used 3.5 vCPU-hours.", "Of these, the runs added for a study of the band edges with spin–orbit coupling (methods run: r²SCAN, r²SCAN+SOC) used 3.1 vCPU-hours.", "A calculation may also rest on runs that weren't added for it."]}}